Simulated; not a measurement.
{"formula": "AgFeO2", "space_group": "R-3m", "property": "lattice thermal conductivity", "of": {"temperature_K": 600}, "method": {"name": "the phonons' Boltzmann equation with three-phonon, four-phonon and isotope scattering but none by spins, and wave-like tunnelling between branches, on forces from r²SCAN+U", "program": "The DFT code, phono3py 4.13 and FourPhonon 1.3, with our own scripts for the force constants", "known_error": "In our test of r²SCAN near 300 K on 7 crystals with such strongly damped phonons, it was typically a factor of 1.4 from the measured value, and mostly too low. None of those was a metal or a magnet, or held hydrogen."}, "notes": ["The conductivity is a mean over directions, for the perfect lattice as it is at 0 K, whether or not that survives to this temperature.", "The force constants were fitted to the forces in 40 randomly displaced supercells, with Born charges found by perturbation theory with PBEsol+U, on the crystal as relaxed in that, with a U of 3.5 eV on Fe.", "The strongest bonds set the cubic forces' share, which says little of a loosely held atom.", "The carriers' medians are weighted by the heat that each mode carries, and that of the free path needn't be the product of the other two. These medians follow whichever modes still carry the heat, so more scattering can raise them.", "Branches are counted from the lowest at each wavevector.", "The phonons' mesh has 3,969 wavevectors, and a listed mode's share of the heat is that of all its equivalent wavevectors together. The modes nearest Γ also stand for the longer waves that the mesh misses, so their shares, and those of the lowest frequencies, depend on the mesh. The four-phonon rates are sampled at random, so the lifetime and share of a mode that is scattered mostly that way can be far off.", "Tunnelling between branches is in the conductivity, and is left out of the shares of the heat and of the medians.", "The grains' walls are taken to scatter every phonon. The values by axis within one grain have the bulk crystal's tunnelling.", "The heat capacity and the diffusivity too are the vibrations' alone.", "Wavevectors q are in the reciprocal axes of the conventional cell.", "The remaining notes are on the crystal's structure and ground state.", "In our tests on oxides, the gap in r²SCAN with a U missed measured ones by 0.5 eV on average, and was about as often too wide as too narrow.", "r²SCAN+U can choose the wrong magnetic order, or give one to a crystal that really has none."], "caution": "Some of these results are doubtful; see the notes after them.", "structure": {"cell": {"a": 3.043, "c": 18.672}, "sites": [["Ag", "3a", 0, 0, 0], ["Fe", "3b", 0, 0, 0.5], ["O", "6c", 0, 0, 0.1118]], "relaxed_in": "r²SCAN+U (U = 2.5 eV on Fe)", "starting_structure": "a measured one from the Crystallography Open Database"}, "values": {"conductivity_W_per_m_K": 8.5, "conductivity_by_axis_W_per_m_K": {"a": 7.5, "b": 7.5, "c": 11}, "isotopically_pure_conductivity_W_per_m_K": 8.6, "conductivity_in_100_nm_grains_W_per_m_K": 6.6, "conductivity_by_axis_within_one_100_nm_grain_W_per_m_K": {"a": 6.2, "b": 6.2, "c": 7.5}, "frequency_below_which_heat_is_carried_in_100_nm_grains_cm-1": {"50%": 120, "90%": 285}, "percent_of_heat_by_the_lowest_three_branches_in_100_nm_grains": 46, "lattice_thermal_diffusivity_mm2_per_s": 2.7, "isochoric_heat_capacity_MJ_per_m3_K": 3.14, "heat_carriers": {"median_free_path_nm": 17, "median_speed_km_per_s": 3.8, "median_lifetime_ps": 4.5, "percent_of_heat_capacity_that_carries_half_the_heat": 2.5}, "frequency_below_which_heat_is_carried_cm-1": {"50%": 99, "90%": 261}, "percent_of_heat_by_frequency_cm-1": {"0 to 50": 28, "50 to 100": 23, "100 to 150": 24, "150 to 200": 8, "200 to 250": 6, "250 to 300": 4, "300 to 350": 2, "over 350": 4}, "percent_of_heat_by_branch": {"1": 14, "2": 15, "3": 25, "4": 16, "5": 19, "6": 7, "7 to 12": 5}, "modes_that_carry_the_most_heat": [{"branch": 3, "at": "q = (0, 0, 1/3)", "equivalent_wavevectors": 2, "frequency_cm-1": 47, "speed_km_per_s": 7.8, "lifetime_ps": 44, "percent_of_heat": 2.6}, {"branch": 3, "at": "q = (0, 1/21, 1/3)", "equivalent_wavevectors": 6, "frequency_cm-1": 49, "speed_km_per_s": 6.9, "lifetime_ps": 20, "percent_of_heat": 2.3}, {"branch": 1, "at": "q = (1/21, 0, 0)", "equivalent_wavevectors": 6, "frequency_cm-1": 9, "speed_km_per_s": 1.5, "lifetime_ps": 260, "percent_of_heat": 1.6}, {"branch": 3, "at": "q = (1/21, 0, 1/3)", "equivalent_wavevectors": 6, "frequency_cm-1": 50, "speed_km_per_s": 6.8, "lifetime_ps": 14, "percent_of_heat": 1.6}, {"branch": 2, "at": "q = (1/21, 1/21, 1/3)", "equivalent_wavevectors": 12, "frequency_cm-1": 41, "speed_km_per_s": 3.9, "lifetime_ps": 22, "percent_of_heat": 1.3}, {"branch": 1, "at": "q = (0, 0, 1/3)", "equivalent_wavevectors": 2, "frequency_cm-1": 9, "speed_km_per_s": 1.5, "lifetime_ps": 400, "percent_of_heat": 0.9}, {"branch": 2, "at": "q = (0, 0, 1/3)", "equivalent_wavevectors": 2, "frequency_cm-1": 9, "speed_km_per_s": 1.5, "lifetime_ps": 400, "percent_of_heat": 0.9}, {"branch": 2, "at": "q = (1/21, 2/21, 1/3)", "equivalent_wavevectors": 12, "frequency_cm-1": 46, "speed_km_per_s": 4.5, "lifetime_ps": 13, "percent_of_heat": 0.9}], "heat_capacity_weighted_anharmonic_linewidth_percent_of_frequency": 4.4, "cubic_forces_at_classical_thermal_displacements_percent_of_harmonic": 26, "four_phonon_percent_of_heat_carrying_phonons_scattering": 23, "tunnelling_percent_of_conductivity": 3}, "ground_state": {"method": "r²SCAN+U", "program": "dft", "energy_above_hull_meV_per_atom": 0, "magnetic_order": "antiferromagnetic"}, "notes_on_the_results": {"notes": ["The forces are those of the antiferromagnetic state that was calculated, at 0 K. Its spins then have less symmetry than the crystal, so the fit averages the force constants over their domains, and misses the harmonic forces by 3.1%. Heat that the spins carry is left out, and so is their scattering of phonons. That scattering would lower the lattice's part, above all where the spins are disordered. In our test at 300 K, MnF₂, MnO and MnTe, and NiO and Fe₂O₃ with a U, came out at 0.7 to 1.4 times their measured conductivities, but Cr₂O₃ at 3.4 times.", "The conductivity would be 55% higher without four-phonon scattering, and unchanged in the relaxation-time approximation. The rise without four-phonon scattering is more than those collisions' share suggests, partly since it rests on modes with little other scattering, which are sampled coarsely.", "Our own correction for the longest sound waves, which phono3py's mesh samples poorly, gives 6% of the conductivity.", "Tunnelling isn't calculated again for the mean values without four-phonon scattering, with one isotope of each element and in grains, but is held at 0.25 W/(m K).", "By the fitted force constants, the lowest optical mode at Γ is 83 cm⁻¹, moving the atoms mostly perpendicular to c, with 45% of its kinetic energy on Ag, 41% on Fe and 15% on O; and the lowest mode of the waves that double the cell, at q = (0, 0, 3/2), is 32 cm⁻¹, moving the atoms mostly perpendicular to c, with 66% of its kinetic energy on Fe and 34% on O. Under 40 cm⁻¹ the fit can be off by tens of cm⁻¹, and can hide a weak instability.", "At 600 K its phonons are strongly damped. Heat then also shifts their frequencies, which is left out, and can change the value by a third or more.", "A separate calculation of its harmonic spectrum, by frozen waves, found no imaginary mode at its own wavevectors.", "The remaining notes are on the crystal's structure and ground state.", "In its magnetic order, a distortion strains the crystal by up to 0.2%, which is averaged out in the structure that is given."]}, "run_times": {"this_property": ["Drawing of randomly displaced supercells: 2 s on 4 vCPUs (Intel Xeon).", "r²SCAN+U single point, 44 runs (spin-polarised): from 18 s (48 atoms, 2×2×2 k-mesh) to 2.6 min (80 atoms, 3×3×3 k-mesh) on 16 vCPUs (AMD EPYC), summing to 36 min.", "PBEsol+U single point (16 atoms, 48 k-points, spin-polarised): 17 s on 4 vCPUs (AMD EPYC).", "PBEsol+U single point (16 atoms, 216 k-points, spin-polarised): 14 s on 16 vCPUs (AMD EPYC).", "PBEsol+U relaxation (16 atoms, 48 k-points, spin-polarised, 5 steps): 12 s on 16 vCPUs (AMD EPYC).", "PBEsol+U single point with band energies, 2 runs (16 atoms, 216 k-points, spin-polarised): 17 s (bands at 116 k-points) and 19 s (bands at 57 k-points) on 16 vCPUs (AMD EPYC).", "PBEsol+U DFPT permittivity and Born charges with their ground state (16 atoms, 120 k-points, 672-point k-mesh for the field's response in a reduced basis, spin-polarised): 12 min on 32 vCPUs (Intel Xeon).", "phono3py and FourPhonon, phonon Boltzmann transport with three-phonon scattering and randomly sampled four-phonon processes, after a fit of force constants to given forces (4 atoms, 3,969 three-phonon q-points): 5.0 min on 16 vCPUs (Intel Xeon).", "Together these used 17 vCPU-hours."]}}